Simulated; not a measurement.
{"material": "amorphous SiO₂/largely crystalline HfO₂ with an oxide layer of 75% Sn and 25% Ca", "family": "dipole layers between amorphous silica and largely crystalline hafnia", "design": {"dopant": "Ca", "codopant": "Sn", "share": 75}, "added_cations_1e14_per_cm2": {"Ca": 1.81, "Sn": 5.44}, "method": "Learned potentials made this structure. NEP89 quenched the two films, and PET-MAD relaxed them, and then, with every mass set to 25 u, melted the middle of the stack at 5000 K, held it at 3200 K for 4.5 ps, cooled it to 1400 K in 9 ps and then to 100 K, and relaxed it. r²SCAN at 500 eV (PAW, Γ point, dipole correction) then relaxed it for up to 12 steps, towards 0.12 eV/Å. Atoms tagged 0 stayed where the potentials put them, and those tagged 2 moved as one body. The undoped stacks' and crystalline oxides' values were calculated beforehand in the DFT code, with the same PAW files. A threshold shift is the vacuum step of a blank, which is the same stack with a layer of HfO₂, less this stack's.", "check_against_measurements": "This method missed its check: for six elements, differences between mean shifts were 0.32 V off, where 0.25 was allowed and predicting no change gives 0.44. That supports a large change's direction, and not its size. The other quantities are unchecked. No measured shift was compared for Ca. No measured shift was compared for Sn.", "limits": "There is no silicon channel, gate metal or fixed charge, and the layer was put at the interface by hand. The potentials have no explicit long-range electrostatics. PET-MAD's energies favour large dipoles more than r²SCAN's do, so it probably exaggerates differences between layers. The slab's free faces can set its gap. The melt's height is fixed by an assumed volume for each oxide, which the added thickness mostly repeats.", "note": "This is one small glass. Its step scatters from glass to glass by 0.6 to 1.2 V, depending on the layer, so only the mean of many is a prediction. A state's shares are as the DFT code divides it among the atoms, and another division would give other shares.", "zero_of_the_shifts": "The blank only adds HfO₂ to HfO₂, which should shift nothing, yet its vacuum step lies 0.26 ± 0.05 V from that of the stack with no layer, for an unknown cause. So the zero of these shifts is unsure by about that much, and those from the blank were mostly more negative than the measured ones. This layer's mean shift is negative from the blank and positive from the stack with no layer, so the calculation doesn't show which way it moves a threshold.", "threshold_shift_of_all_cells_V": {"mean": -0.205, "standard_error": 0.081, "cells": 120, "mean_from_the_stack_with_no_layer": 0.043}, "r2SCAN": {"vacuum_step_hafnia_less_silica_eV": -0.999, "slab_gap_eV": 3.081, "highest_filled_state_shares": {"Si": 0.0, "O": 0.95, "Hf": 0.03, "Ca": 0.0, "Sn": 0.01}, "lowest_empty_state_shares": {"Si": 0.03, "O": 0.6, "Hf": 0.03, "Ca": 0.01, "Sn": 0.32}, "threshold_shift_V": -0.842, "largest_force_left_eV_per_angstrom": 0.119, "dopants": {"Ca": {"effective_coordination_number": 5.07, "oxygen_bond_angstrom": 2.383, "share_of_its_oxygens_on_Si": 0.56, "share_of_its_oxygens_on_Hf": 0.56}, "Sn": {"effective_coordination_number": 4.9, "oxygen_bond_angstrom": 2.027, "share_of_its_oxygens_on_Si": 0.52, "share_of_its_oxygens_on_Hf": 0.33}}, "Si_O_Si_bridges": 40, "oxygens_on_one_Si": 16, "O_O_bonds": 0}, "structure_from_the_learned_potentials": {"cell_angstrom": [10.5, 10.5, 29.0], "elements": "Si O O O O Si Si O O O Si O Si O O Si Si O Si Si O O O O O O O Si O O Si O O O O O O O Si O Si Si O O Si O Si O O O O Si O O O O Si O O O Si O O Si O O Si O O Si Si Si O O O O Hf O O Hf Hf O O O O O Hf O O O O O Hf O O O Hf O O O O O O Hf O O Hf Hf Hf O O O O O Hf O O Hf Hf Hf O O Hf O O Hf O O O O Hf Hf O O Hf O Hf O Hf Hf O Hf Hf O O Ca O O O Sn Sn Sn O Sn O Sn O O Sn O O O O Ca O O", "tags": "1111101001001000110101010100110100111100100110101001001000011110010110111121112112111211121211222122111121221212211111122222212121221122221222221111111111111111111111", "positions_angstrom": [[8.134, 3.676, 12.498], [5.129, 8.865, 9.768], [3.994, 6.894, 14.699], [2.942, 8.328, 16.758], [10.074, 7.271, 13.078], [1.683, 9.349, 5.822], [9.17, 6.913, 9.524], [3.358, 4.165, 8.418], [4.925, 0.256, 5.58], [8.494, 8.254, 10.175], [9.61, 0.079, 6.006], [5.833, 0.377, 8.046], [2.916, 1.681, 11.422], [0.012, 7.313, 8.698], [5.95, 8.423, 5.25], [5.747, 9.278, 8.316], [7.869, 1.938, 9.923], [1.807, 2.839, 11.724], [7.364, 8.308, 6.094], [6.954, 3.524, 15.2], [2.105, 6.207, 7.666], [1.242, 5.344, 12.505], [8.967, 1.576, 5.828], [7.894, 2.902, 13.948], [4.511, 8.769, 7.371], [2.335, 8.522, 10.496], [7.072, 8.589, 7.678], [4.584, 9.181, 5.777], [8.582, 2.788, 11.186], [2.317, 0.236, 11.834], [1.116, 0.447, 8.127], [7.865, 9.534, 12.499], [8.209, 4.13, 6.519], [3.106, 8.949, 5.099], [9.271, 4.731, 12.965], [4.285, 1.862, 12.266], [8.282, 0.384, 10.286], [6.699, 4.369, 12.162], [8.014, 2.541, 6.75], [8.266, 6.064, 8.419], [8.752, 9.559, 11.132], [0.682, 6.831, 7.294], [0.907, 7.991, 6.216], [2.233, 1.67, 15.409], [7.462, 9.294, 14.082], [1.533, 2.036, 8.112], [1.62, 2.876, 16.319], [8.243, 2.182, 8.322], [1.618, 4.968, 10.068], [2.145, 10.183, 7.134], [6.48, 2.259, 6.343], [1.372, 9.747, 10.949], [10.131, 0.107, 7.564], [10.202, 5.732, 6.638], [6.903, 7.815, 16.829], [7.892, 6.78, 5.925], [8.597, 5.654, 6.869], [3.987, 2.076, 7.152], [8.492, 9.428, 5.687], [9.632, 6.004, 10.782], [2.132, 4.423, 11.523], [3.762, 6.556, 9.608], [6.298, 2.364, 10.032], [5.31, 1.259, 6.784], [0.48, 10.253, 5.128], [3.431, 1.967, 9.857], [3.064, 2.584, 8.35], [1.076, 0.09, 9.644], [4.339, 7.811, 11.941], [2.675, 5.5, 8.985], [3.892, 7.962, 10.408], [10.206, 5.892, 12.302], [1.451, 8.209, 18.991], [7.401, 2.567, 19.707], [1.973, 9.221, 22.087], [6.367, 0.458, 17.776], [3.368, 9.22, 18.657], [8.845, 8.996, 14.879], [8.971, 9.221, 22.086], [5.462, 0.887, 16.007], [2.007, 6.511, 19.832], [3.723, 8.895, 23.9], [3.808, 0.155, 20.112], [2.315, 5.628, 18.083], [7.258, 7.788, 19.976], [1.968, 1.248, 21.886], [9.086, 1.386, 19.832], [5.571, 2.711, 15.217], [3.737, 5.291, 20.22], [5.472, 3.969, 22.086], [7.178, 0.038, 20.192], [8.973, 3.973, 22.089], [5.439, 6.922, 19.87], [4.253, 10.272, 14.674], [3.721, 1.202, 23.84], [0.221, 6.454, 23.85], [3.723, 10.334, 22.369], [0.026, 2.654, 16.47], [7.222, 6.453, 23.845], [1.973, 3.973, 22.084], [0.009, 10.376, 20.229], [5.673, 5.501, 18.457], [3.812, 2.675, 19.896], [5.576, 1.404, 19.576], [0.224, 3.643, 23.899], [6.218, 8.206, 14.153], [5.472, 7.749, 23.476], [0.221, 10.336, 22.37], [7.168, 4.11, 18.448], [7.22, 3.643, 23.901], [1.801, 0.22, 18.314], [0.221, 8.897, 23.899], [8.97, 1.249, 21.889], [3.954, 0.22, 17.172], [3.912, 4.218, 18.436], [2.028, 9.012, 14.119], [0.197, 5.684, 20.248], [7.271, 9.134, 18.392], [8.887, 6.481, 19.712], [8.971, 7.749, 23.476], [8.973, 6.5, 21.892], [3.723, 6.453, 23.848], [5.471, 2.497, 23.475], [5.469, 1.248, 21.889], [0.221, 1.203, 23.842], [2.056, 1.695, 19.665], [7.22, 8.894, 23.9], [0.609, 6.768, 15.796], [5.47, 6.496, 21.892], [8.769, 5.282, 18.093], [8.972, 2.498, 23.475], [1.971, 7.75, 23.48], [0.459, 9.792, 16.18], [3.609, 7.798, 20.137], [0.222, 5.088, 22.377], [5.473, 9.219, 22.084], [3.723, 5.087, 22.374], [7.222, 1.202, 23.846], [0.115, 9.538, 18.322], [7.222, 5.085, 22.374], [1.97, 6.5, 21.895], [1.972, 2.498, 23.472], [7.223, 10.336, 22.372], [3.722, 3.644, 23.9], [6.932, 5.155, 15.137], [9.814, 4.789, 16.131], [0.217, 2.487, 19.741], [4.304, 5.316, 16.517], [2.387, 2.892, 17.807], [2.466, 10.235, 15.837], [0.183, 8.311, 14.657], [5.249, 3.327, 11.39], [8.972, 0.278, 18.078], [4.132, 8.575, 13.689], [5.306, 8.619, 18.651], [2.536, 6.257, 16.15], [7.333, 5.223, 20.279], [10.372, 9.534, 11.555], [5.746, 6.619, 15.802], [7.814, 3.187, 16.556], [9.197, 8.119, 18.478], [5.466, 2.903, 18.057], [7.005, 0.151, 14.894], [9.077, 1.094, 15.932], [3.752, 4.607, 11.577], [1.733, 4.378, 15.668]]}, "structure_after_r2SCAN": {"cell_angstrom": [10.5, 10.5, 29.0], "elements": "Si O O O O Si Si O O O Si O Si O O Si Si O Si Si O O O O O O O Si O O Si O O O O O O O Si O Si Si O O Si O Si O O O O Si O O O O Si O O O Si O O Si O O Si O O Si Si Si O O O O Hf O O Hf Hf O O O O O Hf O O O O O Hf O O O Hf O O O O O O Hf O O Hf Hf Hf O O O O O Hf O O Hf Hf Hf O O Hf O O Hf O O O O Hf Hf O O Hf O Hf O Hf Hf O Hf Hf O O Ca O O O Sn Sn Sn O Sn O Sn O O Sn O O O O Ca O O", "tags": "1111101001001000110101010100110100111100100110101001001000011110010110111121112112111211121211222122111121221212211111122222212121221122221222221111111111111111111111", "positions_angstrom": [[8.309, 3.441, 12.414], [5.161, 8.862, 9.768], [4.33, 6.332, 14.522], [3.252, 7.687, 16.589], [10.084, 7.089, 12.98], [1.683, 9.349, 5.822], [9.198, 6.839, 9.531], [3.358, 4.165, 8.418], [4.925, 0.256, 5.58], [8.51, 8.141, 10.204], [9.61, 0.079, 6.006], [5.833, 0.377, 8.046], [2.936, 1.63, 11.409], [0.012, 7.313, 8.698], [5.95, 8.423, 5.25], [5.747, 9.278, 8.316], [7.918, 1.821, 9.894], [1.858, 2.813, 11.724], [7.364, 8.308, 6.094], [7.193, 2.922, 15.014], [2.105, 6.207, 7.666], [1.355, 5.298, 12.5], [8.967, 1.576, 5.828], [8.161, 2.471, 13.731], [4.511, 8.769, 7.371], [2.439, 8.47, 10.586], [7.072, 8.589, 7.678], [4.584, 9.181, 5.777], [8.744, 2.694, 11.034], [2.274, 0.229, 11.843], [1.116, 0.447, 8.127], [7.962, 9.418, 12.49], [8.209, 4.13, 6.519], [3.106, 8.949, 5.099], [9.444, 4.49, 12.904], [4.303, 1.761, 12.263], [8.336, 0.267, 10.244], [6.853, 4.16, 12.225], [8.014, 2.541, 6.75], [8.266, 6.064, 8.419], [8.814, 9.458, 11.116], [0.682, 6.831, 7.294], [0.907, 7.991, 6.216], [2.454, 1.083, 15.304], [7.691, 8.964, 14.047], [1.533, 2.036, 8.112], [1.826, 2.295, 16.183], [8.243, 2.182, 8.322], [1.668, 4.948, 10.093], [2.145, 10.183, 7.134], [6.48, 2.259, 6.343], [1.428, 9.68, 10.949], [10.131, 0.107, 7.564], [10.202, 5.732, 6.638], [7.276, 7.121, 16.651], [7.892, 6.78, 5.925], [8.597, 5.654, 6.869], [3.987, 2.076, 7.152], [8.492, 9.428, 5.687], [9.675, 5.842, 10.72], [2.243, 4.374, 11.518], [3.795, 6.535, 9.558], [6.353, 2.21, 10.115], [5.31, 1.259, 6.784], [0.48, 10.253, 5.128], [3.428, 1.917, 9.836], [3.064, 2.584, 8.35], [1.147, -0.028, 9.606], [4.542, 7.596, 11.868], [2.675, 5.5, 8.985], [3.978, 7.899, 10.41], [10.285, 5.71, 12.223], [1.766, 7.456, 18.829], [7.665, 1.783, 19.489], [2.26, 8.403, 21.929], [6.631, -0.306, 17.716], [3.673, 8.453, 18.527], [9.137, 8.721, 14.769], [9.258, 8.403, 21.928], [5.71, 0.49, 16.06], [2.289, 5.752, 19.678], [4.01, 8.076, 23.742], [4.107, -0.623, 19.983], [2.649, 4.964, 17.892], [7.531, 6.984, 19.814], [2.256, 0.43, 21.728], [9.359, 0.616, 19.7], [5.77, 2.21, 14.946], [3.999, 4.497, 20.044], [5.759, 3.151, 21.928], [7.464, -0.756, 20.064], [9.26, 3.154, 21.931], [5.72, 6.122, 19.72], [4.536, 9.82, 14.667], [4.009, 0.384, 23.682], [0.508, 5.636, 23.692], [4.011, 9.515, 22.211], [0.232, 2.118, 16.306], [7.509, 5.634, 23.687], [2.26, 3.154, 21.926], [0.264, 9.576, 20.092], [5.944, 4.702, 18.281], [4.136, 1.918, 19.687], [5.854, 0.611, 19.432], [0.512, 2.825, 23.741], [6.52, 7.805, 14.067], [5.759, 6.93, 23.318], [0.508, 9.517, 22.212], [7.443, 3.338, 18.246], [7.508, 2.825, 23.743], [2.078, -0.523, 18.221], [0.508, 8.078, 23.741], [9.257, 0.431, 21.731], [4.228, -0.39, 17.152], [4.17, 3.486, 18.234], [2.315, 8.523, 14.034], [0.486, 4.902, 20.07], [7.562, 8.375, 18.269], [9.165, 5.677, 19.55], [9.258, 6.931, 23.318], [9.26, 5.682, 21.734], [4.011, 5.634, 23.69], [5.758, 1.679, 23.317], [5.757, 0.43, 21.731], [0.509, 0.384, 23.684], [2.356, 0.95, 19.537], [7.507, 8.076, 23.742], [0.891, 6.194, 15.55], [5.757, 5.678, 21.734], [9.023, 4.516, 17.901], [9.259, 1.679, 23.317], [2.258, 6.932, 23.322], [0.766, 9.184, 16.13], [3.905, 7.024, 20.005], [0.509, 4.269, 22.219], [5.76, 8.401, 21.926], [4.01, 4.268, 22.216], [7.51, 0.383, 23.688], [0.391, 8.776, 18.218], [7.51, 4.266, 22.216], [2.258, 5.682, 21.737], [2.259, 1.679, 23.314], [7.51, 9.517, 22.214], [4.009, 2.825, 23.742], [7.28, 4.558, 15.099], [10.037, 4.228, 15.856], [0.5, 1.695, 19.613], [4.579, 4.686, 16.311], [2.588, 2.238, 17.672], [2.756, 9.686, 15.794], [0.45, 7.856, 14.57], [5.342, 3.201, 11.476], [9.242, -0.484, 17.958], [4.451, 8.12, 13.7], [5.591, 7.786, 18.456], [2.814, 5.649, 15.963], [7.614, 4.415, 20.106], [10.428, 9.424, 11.518], [6.027, 5.988, 15.683], [7.997, 2.422, 16.355], [9.497, 7.343, 18.363], [5.698, 2.093, 17.745], [7.228, -0.251, 14.949], [9.36, 0.443, 15.853], [3.863, 4.52, 11.542], [1.99, 3.784, 15.51]]}, "run_times": ["melt and quench of 2 cells with the learned potential PET-MAD, 64 runs (166 atoms): 2,030 to 5,473 s each on 4 vCPUs (AMD EPYC, Intel Xeon).", "r²SCAN relaxation, 126 runs (166 atoms): 122 to 878 s each on 16 vCPUs (AMD EPYC, Intel Xeon).", "HSE06 single point, 4 runs (166 atoms): 543 to 712 s each on 16 vCPUs (AMD EPYC, Intel Xeon)."]}